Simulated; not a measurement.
{"formula": "HgTe", "space_group": "F-43m", "property": "the optical frequencies, with the atoms that move in each", "method": {"name": "lattice dynamics at Γ, starting from the crystal as relaxed in vdW-DF2", "program": "VASP 6.6.1", "run_in": "vdW-DF2", "as_run": ["VASP calculated the vibrations at Γ from displacements in vdW-DF2, for the relaxed crystal."], "in_general": "The harmonic frequencies at the zone centre of the primitive cell are calculated in the ground state's own method and magnetic order, for a metal or an insulator. They leave out the longitudinal shift, anharmonicity and the rest of the zone, so they can't show that a crystal is stable. Against 15 or more crystals' measurements, r²SCAN's and HSE06's highest frequency was typically 2 or 3% off, more if soft. Our DFT code gives the force constants, or VASP the forces on displaced atoms, from which our own scripts take them. The scripts impose the crystal's symmetry and the acoustic sum rule, and find the modes."}, "notes": ["VASP calculated the vibrations at Γ from displacements in vdW-DF2, for the relaxed crystal."], "values": {"lowest_optical_vibration_at_Γ_in_cm⁻¹": 82, "highest_vibration_at_Γ_without_the_longitudinal_shift_in_cm⁻¹": 82}, "structure": {"cell": {"a": 6.897}, "sites": [["Hg", "4a", 0, 0, 0], ["Te", "4c", 0.25, 0.25, 0.25]], "relaxed_in": "vdW-DF2", "starting_structure": "a measured one from the Crystallography Open Database"}, "notes_on_the_results": {"notes": ["Optical vibrations at Γ in cm⁻¹: 82 (×3). Its kinetic energy is 61% Te and 39% Hg.", "Each element's frequency in cm⁻¹, if one of its atoms moved in every primitive cell, all in step, with the other atoms held, as a root mean square over sites and directions: Hg 51 and Te 64. The root mean square of all the frequencies at Γ, with the three acoustic ones as zero, is 58 cm⁻¹."]}, "run_times": {"this_calculation": ["VASP, vdW-DF2 forces in one displaced cell for Γ phonons, 2 runs (2 atoms, 14×14×14 k-mesh): 2.0 to 2.4 min each on 16 vCPUs (AMD EPYC)."]}}